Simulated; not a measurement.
{"formula": "CrNi2Pt3", "space_group": "Cmmm", "property": "magnetic moments under pressure", "method": {"name": "r²SCAN, from cells of slightly less and more volume with the shape and atoms relaxed, at 0 K", "program": "dft", "known_error": "In our tests of r²SCAN on three strongly magnetic metals, the net moment's fall with pressure was within 12% of the measured one in two of them, but three times too small in YFe₂, and in 29 crystals whose d ln m/d ln V was 1 or more, another meta-GGA found no magnetic order in half, and typically differed by a factor of two in the rest."}, "notes": ["The values leave out spin–orbit coupling.", "The remaining notes are on the crystal's structure and ground state.", "r²SCAN puts the magnetic metals Cr, Fe and Co too low in energy beside many of their compounds, so one that has been made can seem unstable, most of all where that element is among its competing phases.", "r²SCAN can give a metal moments that are too large, or that the real one lacks, and can choose the wrong order."], "caution": "Some of these results are doubtful; see the notes after them.", "values": {"log_moment_slope_with_log_volume": 2.02, "hydrostatic_bulk_modulus_GPa": 204}, "structure": {"cell": {"a": 3.844, "b": 11.532, "c": 7.3}, "sites": [["Cr", "4i", 0, 0.3349, 0], ["Ni", "2a", 0, 0, 0], ["Ni", "2d", 0, 0, 0.5], ["Ni", "4j", 0, 0.3304, 0.5], ["Pt", "4l", 0, 0.5, 0.2552], ["Pt", "8n", 0, 0.1661, 0.2521]], "relaxed_in": "r²SCAN", "starting_structure": "a calculated one from the Alexandria database"}, "ground_state": {"method": "r²SCAN", "program": "dft", "energy_above_hull_meV_per_atom": 24, "magnetic_order": "ferrimagnetic"}, "notes_on_the_results": {"notes": ["With 2% less and more volume (steps of 0.02 in ln V), and the shape and atoms relaxed, in the same magnetic order, the pressure changes by +4.32 and −3.86 GPa, which is a bulk modulus of 204 GPa. Each 1% of volume changes a by 0.33%, b by 0.35% and c by 0.32%.", "The integral of the spin density's size, which is 0.93 μB per atom, changes by −4.25% when squeezed and by +3.82% when stretched, so d ln m/d ln V is 2.02. The net moment changes by −0.111 and +0.097 μB per formula unit.", "Its elastic constants didn't settle whether the structure is mechanically stable, and these results are for it with its symmetry kept."]}, "run_times": {"this_property": ["r²SCAN relaxation in a fixed cell, 6 runs (24 atoms, 324 k-points, spin-polarised): from 3.4 min to 5.0 min (both of those: 4 steps) on 16 vCPUs (Intel Xeon), summing to 27 min."]}}